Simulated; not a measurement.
{"molecule": "Al(C5Me5)Me", "what": "The cross section and rate for the ionisation of methyl(pentamethylcyclopentadienyl)aluminium by electrons, with its polarisability, in the gas", "formula": "C11H18Al", "ligands": {"C5Me5": "pentamethylcyclopentadienyl", "Me": "methyl"}, "about": "Each species is calculated as one molecule in vacuum, in its lowest form found. Molecules are chosen to fill series, and some have never been made.", "series": ["The ions of M(C5Me5)Me, in the gas", "The ions of AlMeX, in the gas", "The ions of Al(C5Me5)Meₙ, in the gas"], "method": {"structure": "The lowest form found of the neutral, a doublet, from starts that the learned potential OrbMol-v2 proposed. It was relaxed in ωB97X-D3(BJ), in PySCF.", "cross_section": "The binary-encounter-Bethe (BEB) model of Kim and Rudd (Phys. Rev. A 50, 3954), a formula with no fitted constant, on the binding and kinetic energies of Hartree–Fock orbitals from PySCF 2.15.1. Those are in def2-TZVP. The level with the largest share (96%) of the orbital that ωB97X-D3(BJ)'s ion lacks is moved to ωB97M-V's vertical ionisation energy, as is any that lies above that, and the others keep Hartree–Fock's energies, which are often too deep. The rates depend strongly on those levels, so they're rougher than the peak. It's the total over all the ions that a collision gives, but leaves out excitation followed by autoionisation. Orbitals of like energies are listed together. Atoms beyond Ne have that basis uncontracted, and SBKJC core potentials, after Huo and Kim (Chem. Phys. Lett. 319, 576). Ionisation from those cores is left out.", "on_G₀W₀'s_levels": "The same sum, on ωB97X-D3(BJ)'s orbitals in that basis, with their binding energies from PySCF's G₀W₀ (density-fitted, by analytic continuation), and with no level moved. Each estimates a band of the photoelectron spectrum, without spin–orbit coupling, though beyond about 20 eV a real band often breaks up into satellites. Levels that DFT puts deeper than 40 eV only keep DFT's energies, and are marked so. A level's make-up is Löwdin's, in the free atoms' orbitals. Each spin has levels of its own, which only roughly stand for the ion's multiplets.", "dipole_and_polarisability": "ωB97M-V without its VV10 term, in PySCF, with all electrons in x2c-TZVPPall and diffuse functions. The polarisability is the electronic part alone, from the dipole in small static fields."}, "checks_against_measurements": ["On 13 measured peak cross sections of main-group molecules (etchants, CO2 and halides of Si, Ga, Ge and Sn), BEB on Hartree–Fock's levels is off by a mean of 1.54 Å² (20.6%), and it misses the limits that were set beforehand (20% in values, 50% in their differences, and 85% of those with the right sign). Its mean signed error is -9.8%, and its largest is 3.71 Å². Its differences between related molecules are 38% off, and 10 of the 11 that are clearly not zero have the right sign. On those 13, BEB on G₀W₀'s levels is off by 22.7%, and misses the limits too. On 7 more (alcohols, oxides of nitrogen and C2H2), which are too few to judge, the two are off by 12.5% and 20.6%, or 16.1% and 19.5% with a rough value for SiMe4.", "The rates, and the cross sections away from the peak, aren't checked.", "On 240 measured photoelectron bands up to 20 eV, of 50 small closed-shell molecules with no metal (matched in order), G₀W₀ is off by a mean of 0.24 eV (1.6%) and at most 1.0 eV, which passes the limit of 3% that was set beforehand. On 58 measured first bands of closed shells, many with heavy atoms, G₀W₀ is off by a mean of 0.15 eV (1.3%) and at most 0.5 eV, which passes the limit of 3% that was set beforehand. Radicals' aren't checked.", "On 16 measured polarisabilities (of hydrides, halides, three metallocenes and OsO4), ωB97M-V is off by a mean of 0.31 Å³ (3.6%), which passes the limit of 6% that was set beforehand, as do its trends. It had no case like this one, so this counts as unchecked."], "vertical_ionisation_energy_eV": {"ωB97M-V": 5.45, "PBE0-D3(BJ)": 5.56, "r²SCAN-D4": 5.61, "B2GP-PLYP-D3(BJ)": 5.49}, "Hartree–Fock_orbitals_[binding_eV,kinetic_eV,electrons]": [[6.1, 20.0, 1, "moved to the ionisation energy"], [8.1, 30.1, 1], [8.6, 29.3, 2], [8.8, 26.5, 1], [10.6, 23.3, 1], [11.6, 25.1, 1], [13.0, 38.2, 4], [13.9, 25.7, 4], [14.0, 29.0, 2], [14.0, 36.0, 4], [14.3, 29.1, 2], [15.0, 27.2, 8], [15.8, 24.5, 4], [16.1, 30.3, 4], [17.0, 29.6, 2], [17.4, 23.7, 2], [19.1, 34.4, 4], [23.1, 40.1, 4], [24.2, 31.8, 2], [26.3, 35.5, 6], [28.5, 37.3, 4], [32.5, 36.5, 2], [305.5, 435.9, 22]], "BEB_cross_section_Å²": {"8 eV": 0.953, "10 eV": 2.17, "12 eV": 3.53, "15 eV": 5.95, "20 eV": 12.3, "30 eV": 21.6, "50 eV": 29.0, "70 eV": 30.3, "100 eV": 29.1, "200 eV": 22.7, "500 eV": 13.1, "1000 eV": 7.9}, "its_peak": {"eV": 70, "Å²": 30.3}, "BEB_rate_coefficient_for_Maxwellian_electrons_m³_per_s": {"kT = 2 eV": {"value": 2.8e-15, "with_the_methods'_highest_and_lowest_ionisation_energies": [2.6e-15, 2.8e-15]}, "kT = 3 eV": {"value": 1.2e-14, "with_the_methods'_highest_and_lowest_ionisation_energies": [1.2e-14, 1.2e-14]}, "kT = 5 eV": {"value": 5.4e-14, "with_the_methods'_highest_and_lowest_ionisation_energies": [5.3e-14, 5.4e-14]}, "kT = 10 eV": {"value": 2.3e-13, "with_the_methods'_highest_and_lowest_ionisation_energies": [2.3e-13, 2.3e-13]}}, "on_G₀W₀'s_levels": {"G₀W₀_levels_[binding_eV,kinetic_eV,electrons,make-up]": [[5.8, 20.4, 1, "34% Al 3s, 31% Al 3p"], [8.0, 31.3, 1, "80% C 2p"], [8.3, 30.5, 3, "78% C 2p"], [10.0, 24.1, 1, "72% C 2p"], [10.6, 25.4, 1, "73% C 2p"], [11.8, 39.0, 4, "81% C 2p"], [12.7, 39.2, 2, "86% C 2p"], [12.8, 31.3, 2, "70% C 2p, 23% H 1s"], [12.9, 32.8, 2, "72% C 2p, 23% H 1s"], [13.1, 25.6, 2, "60% C 2p, 34% H 1s"], [13.1, 27.6, 2, "63% C 2p, 34% H 1s"], [13.4, 29.8, 2, "60% C 2p, 38% H 1s"], [14.0, 27.7, 8, "62% C 2p, 35% H 1s"], [14.7, 24.9, 4, "65% C 2p, 30% H 1s"], [14.7, 31.5, 4, "65% C 2p, 25% H 1s"], [15.4, 31.6, 2, "75% C 2p"], [15.5, 22.7, 2, "78% C 2p"], [17.0, 34.3, 4, "70% C 2p"], [20.1, 41.2, 4, "42% C 2s, 34% C 2p"], [21.2, 32.6, 2, "51% C 2s, 38% H 1s"], [22.8, 33.9, 2, "40% C 2s, 32% C 2p"], [23.0, 37.6, 4, "53% C 2s, 28% H 1s"], [24.4, 37.9, 4, "59% C 2s, 23% C 2p"], [27.2, 37.0, 2, "66% C 2s, 23% C 2p"], [279.5, 435.4, 22, "99% C 1s", "DFT's"]], "BEB_cross_section_Å²": {"8 eV": 0.696, "10 eV": 1.99, "12 eV": 3.5, "15 eV": 7.0, "20 eV": 14.7, "30 eV": 25.2, "50 eV": 33.0, "70 eV": 34.1, "100 eV": 32.6, "200 eV": 25.2, "500 eV": 14.4, "1000 eV": 8.68}, "its_peak": {"eV": 68, "Å²": 34.2}, "BEB_rate_coefficient_for_Maxwellian_electrons_m³_per_s": {"kT = 2 eV": 2.5e-15, "kT = 3 eV": 1.3e-14, "kT = 5 eV": 6e-14, "kT = 10 eV": 2.7e-13}, "agreement": "Its first level, at 5.82 eV, is 7% above ωB97M-V's vertical ionisation energy. Its peak is 13% above that on Hartree–Fock's levels, and its rate at kT = 3 eV is 3% above theirs."}, "in_ωB97M-V": {"dipole_moment_D": 1.86, "mean_polarisability_Å³": 25.6}, "atoms_in_ωB97X-D3(BJ)_Å": "Al 0.000 0.000 0.000; C -3.332 0.217 0.057; C -2.031 0.859 0.456; C -1.287 1.804 -0.316; C -1.638 2.291 -1.693; C -0.147 2.191 0.443; C 0.904 3.177 0.013; C -0.213 1.522 1.712; C 0.771 1.670 2.839; C -1.389 0.726 1.729; C -1.844 -0.165 2.848; H -4.188 0.848 0.351; H -3.462 -0.763 0.540; H -3.394 0.063 -1.030; H -2.257 3.203 -1.641; H -0.739 2.532 -2.278; H -2.207 1.537 -2.256; H 0.613 4.208 0.277; H 1.061 3.148 -1.076; H 1.872 2.974 0.493; H 0.443 2.450 3.547; H 1.766 1.956 2.471; H 0.882 0.733 3.403; H -2.265 -1.107 2.465; H -1.012 -0.424 3.518; H -2.623 0.325 3.456; C 0.707 -0.125 -1.866; H -0.127 -0.222 -2.583; H 1.278 0.781 -2.136; H 1.366 -0.998 -1.992", "run_times": ["ωB97X-D3(BJ) relaxations of a neutral species, with its vibrations, and its single points in four functionals and with spin–orbit coupling, and its ions at that structure, its Hartree–Fock orbitals and its dipole in small fields, in PySCF (30 atoms): 2,600 s on 16 vCPUs (AMD EPYC).", "ωB97X-D3(BJ) single points of a neutral and its cation, with the neutral's Hartree–Fock orbitals and G0W0 levels, in PySCF (30 atoms): 866 s on 16 vCPUs (AMD EPYC)."]}